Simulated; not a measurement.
{"property": "hyperfine couplings of a paramagnetic defect, as ESR and ENDOR would see them", "host": "silicon", "formula": "Si", "defect": "Au on a site of Si next to N on a site of Si", "symbol": "Au_Si–N_Si", "charge": 0, "spin_S": "1", "method": "Every coupling is calculated by DFT, and not measured, in the plane-wave PAW program VASP 6.6.1 (a patched build), with the tensors as in Szász, Hornos, Marsman and Gali (Phys. Rev. B 88, 075202). Each is under its method's name: the screened hybrid HSE06; DD-PBE0, an unscreened hybrid with a share of 1/ε∞ = 0.089 of exact exchange (with ε∞ from HSE06 in our DFT code); the meta-GGA r²SCAN; or the GGA PBEsol. With less exact exchange a trapped carrier tends to spread further. The cell has 216 sites, on r²SCAN's lattice from our DFT code, with the Γ point alone, a cutoff of 400 eV and the PAW files Au, N and Si_GW. The starting structure and the spin came from an earlier search over sites, shapes and spins, in r²SCAN and HSE06 in our DFT code. HSE06 relaxed it at that spin, aiming at forces under 0.05 eV/Å. Each method was then made self-consistent at that one structure and spin, from HSE06's orbitals. To show the one k-point's error, which is probably smaller in the hybrids, PBEsol was also run on a 2×2×2 Monkhorst–Pack mesh. The contact term includes VASP's perturbative term for the core's polarisation at Au and N, which VASP finds with a GGA's potential in every method. It leaves out the frozen core's polarisation at Si. No quadrupole coupling is given for Au, as the field gradient there depends too much on the PAW file or on spin–orbit coupling. No zero-field splitting is given, since this method can't give one for spins on heavier atoms or on separate anions. The calculation is scalar-relativistic, with no spin–orbit coupling, and so has no g shift and no orbital term. It has no vibrations either. Nuclear spins, moments and abundances are from EasySpin's table, after Stone (IAEA INDC(NDS)-0658 and 0650).", "lab_check": "For transition-metal guests' own nuclei, the method missed its check against 28 measured couplings: HSE06's median error in a coupling's size was 39%, with 8 within 30%. DD-PBE0's was 39%, r²SCAN's 51% and PBEsol's 48%. Even the 16 d³ and d⁵ ions of V to Fe, which have little orbital moment, were all too small in size in HSE06, by 30 to 57%. The 5 d⁷ and d⁸ ions of Co, Ni and Cu, whose orbital term is left out, were all too large, by 15 to 216%. For nuclei other than transition-metal guests' own, the method passed its check against 73 measured couplings of 45 centres: HSE06's median error in a coupling's size was 7%, with 65 within 30%. DD-PBE0's was 7%, r²SCAN's 10% and PBEsol's 19%. HSE06's median error in 16 measured quadrupole couplings' sizes was 8%, and 58 of 71 centres had the point group of their source's model. Signs weren't checked, and many of the measured values were read from abstracts or from others' tables. Another 8 measured centres have no finished calculation.", "known_error": "In tests in HSE06 on a few centres, the largest coupling of the atom with the most spin changed by up to 7% in a cell twice as large (5 centres, in SiC, AlN, Si₃N₄ and HfO₂), by up to 3% with a higher cutoff and finer grids (9 centres), and by under 1% when relaxed further (10). In the first two of those tests, weaker couplings changed by up to 11% and 6%. All of those were at the Γ point. For five more centres in smaller cells of InGaZnO₄, In₂O₃ and ZnO, three of them at a mean-value point, the higher cutoff and finer grids changed none by over 4%. In narrower gaps the spin reaches further, and the errors are larger: for Se⁺ in Si, in PBEsol, 512 sites on a mesh changed the nearest Si's coupling by about 20%, and a weaker one by over a factor of two. Each PAW file was tested on a few small radicals or free ions, against all-electron X2C in PySCF in the same functional, with the coupling's operator by our own code. Each isotope below has VASP's error in a for the worst test with s-like spin, and for the worst with pure p or d spin, whose a comes from polarisation alone, where there was such a test. Those errors are percentages of the all-electron HSE06 value, and a positive one lies on the side away from zero. With p or d spin, much of r²SCAN's and PBEsol's difference from HSE06 in a is this error in the core's treatment, so b and the atoms' spins compare the functionals more fairly. The field gradients weren't tested in that way. Quadrupole couplings of B, Zn, Ga, Ge and In may be somewhat off. Searching 61 defects again, with three times the random moves, found a lower state at 7 of their 183 stable charges (4%).", "definitions": "Couplings are for H = S·A·I, with the state's whole spin S, and include the sign of the isotope's magnetic moment. The isotropic part a is the contact term. The axial part b is half of the dipolar principal value of largest size, so an axial tensor has a + 2b along its axis and a − b across it. At g = 2, 28.0 MHz splits a line by 1 mT. Vzz is the electric field gradient's principal value of largest size, and η is |Vxx − Vyy|/|Vzz|. In the methods other than HSE06, b and Vzz are from the principal values whose axes lie nearest to HSE06's. An atom's spin is the net spin, in electrons, of all the space that is nearer to it than to any other atom, so a vacancy's is shared among its neighbours. The parts by angular momentum are those within its PAW sphere, which misses much of a diffuse orbital and can take in some of a neighbour's. Places are in Å from the defect's middle. They and the axes are in the Cartesian frame of the primitive cell below. A small v is a vacancy.", "notes": ["Another state, with S = 0, was relaxed too, and in HSE06 lies 0.03 eV above this one, which is too close to tell which is the ground state.", "Spin lies in the d shell of Au. Except in high-spin d⁵ and octahedral d³, the missing orbital term can change its couplings by up to a factor of three, or even their sign."], "structure_in_HSE06": {"in_words": "One Au lies on a 4-fold site of Si, with 3 Si at 2.41 Å and 1 N at 2.97 Å. One N lies 0.54 Å from a 4-fold site of Si, with 3 Si at 1.85 Å. Those two atoms are 2.97 Å apart.", "atoms_as_element_x_y_z_spin": ["Au -0.86 0.86 0.86 0.39", "N 0.86 -0.86 -0.86 0.01", "Si -0.48 -1.75 -1.76 0.00", "Si 1.76 -1.75 0.48 0.00", "Si 1.76 0.48 -1.76 0.00", "Si -2.23 -0.56 2.23 0.26", "Si 0.57 2.23 2.24 0.26", "Si -2.23 2.23 -0.56 0.26"]}, "spin_on_all_atoms_by_element": {"HSE06": {"Au": 0.39, "N": 0.01, "Si": 1.6}, "DD-PBE0": {"Au": 0.37, "N": 0.01, "Si": 1.61}, "r²SCAN": {"Au": 0.37, "N": 0.01, "Si": 1.61}, "PBEsol": {"Au": 0.33, "N": 0.02, "Si": 1.65}, "PBEsol on the mesh": {"Au": 0.34, "N": 0.01, "Si": 1.65}}, "isotopes": {"¹⁹⁷Au": {"I": "3/2", "γ/2π_MHz/T": 0.741, "Q_barn": 0.547, "natural_abundance_percent": 100.0, "tests_on_radicals": {"with pure d spin": {"all_electron_a_in_HSE06_MHz": -179, "VASP's_error_percent": {"HSE06": -9, "PBEsol": 14}}, "with s-like spin": {"all_electron_a_in_HSE06_MHz": 2786, "VASP's_error_percent": {"HSE06": 5, "r²SCAN": 8, "PBEsol": 12}}, "VASP's_error_in_b_in_HSE06_percent": 25}}, "¹⁴N": {"I": "1", "γ/2π_MHz/T": 3.078, "Q_barn": 0.02044, "natural_abundance_percent": 99.632, "tests_on_radicals": {"with s-like spin": {"all_electron_a_in_HSE06_MHz": 127, "VASP's_error_percent": {"HSE06": 2, "r²SCAN": 13, "PBEsol": 5}}, "with pure p spin": {"all_electron_a_in_HSE06_MHz": 26.2, "VASP's_error_percent": {"HSE06": 6, "r²SCAN": 67, "PBEsol": 22}}, "VASP's_error_in_b_in_HSE06_percent": 3}}, "²⁹Si": {"I": "1/2", "γ/2π_MHz/T": -8.465, "natural_abundance_percent": 4.6832, "tests_on_radicals": {"with s-like spin": {"all_electron_a_in_HSE06_MHz": -416, "VASP's_error_percent": {"HSE06": 1, "r²SCAN": -5, "PBEsol": 2}}, "with pure p spin": {"all_electron_a_in_HSE06_MHz": -145, "VASP's_error_percent": {"HSE06": 3, "r²SCAN": -15, "PBEsol": 8}}, "VASP's_error_in_b_in_HSE06_percent": -1}}}, "about_the_shells": "No symmetry was imposed on the runs. The approximate point group has those of the crystal's operations that keep the nearby atoms within 0.07 Å (0.2 Å in a flexible network, if its bonds match), and the main spins and their couplings within 15%, in HSE06 or on a mesh if one was run. Spins and tensors are averaged over it, since the supercell and its k-point often have less symmetry than the defect. Where they split like nuclei by more than that, the group found is too low. A shell is the nuclei of one element that lie about as far from the defect's middle and whose principal values match within about 5% of the largest, by symmetry or by chance. Its values are their mean, and its place, neighbours and axis are those of one of them. Only the defect's own atoms, those with the most spin and the most strongly coupled are given, and none that lies nearly as close to the defect's image in the next cell. The values are for one frozen structure, whose spin can be gathered on fewer atoms than ESR finds. A real centre that hops or tunnels between like distortions shows their average, and one on another of the host's sites may differ.", "approximate_point_group": "C3v", "shells": [{"nucleus": "¹⁹⁷Au", "count": 1, "role": "the defect's own and the one with the most spin in HSE06", "place_Å": "-0.85 0.86 0.86", "neighbours": "3 Si at 2.41 Å", "spin_on_each_atom": {"HSE06": 0.393, "DD-PBE0": 0.369, "r²SCAN": 0.371, "PBEsol": 0.331, "PBEsol on the mesh": 0.341}, "spin_in_its_sphere_in_HSE06": {"s": -0.01, "p": 0.176, "d": 0.083}, "isotropic_a_MHz": {"HSE06": -55.5, "DD-PBE0": -40.0, "r²SCAN": -58.6, "PBEsol": -19.6, "PBEsol on the mesh": -20.7}, "core's_part_of_a_in_HSE06_MHz": -4.97, "axial_b_MHz": {"HSE06": -11.1, "DD-PBE0": -10.2, "r²SCAN": -10.5, "PBEsol": -8.85, "PBEsol on the mesh": -9.12}, "principal_values_in_HSE06_MHz": [-77.6, -44.4, -44.4], "axis_of_b_in_HSE06": "0.58 -0.58 -0.58"}, {"nucleus": "¹⁴N", "count": 1, "role": "the defect's own", "place_Å": "0.85 -0.86 -0.86", "from_the_nearest_atom_with_the_most_spin_Å": 2.97, "neighbours": "3 Si at 1.85 Å", "spin_on_each_atom": {"HSE06": 0.013, "DD-PBE0": 0.014, "r²SCAN": 0.015, "PBEsol": 0.017, "PBEsol on the mesh": 0.014}, "spin_in_its_sphere_in_HSE06": {"p": 0.005}, "isotropic_a_MHz": {"HSE06": 0.03, "DD-PBE0": 0.1, "r²SCAN": 0.5, "PBEsol": 0.14, "PBEsol on the mesh": 0.17}, "core's_part_of_a_in_HSE06_MHz": -0.19, "axial_b_MHz": {"HSE06": -0.17, "DD-PBE0": -0.17, "r²SCAN": -0.16, "PBEsol": -0.2, "PBEsol on the mesh": -0.14}, "principal_values_in_HSE06_MHz": [-0.3, 0.2, 0.2], "axis_of_b_in_HSE06": "0.58 -0.58 -0.58", "quadrupole_coupling_eQVzz/h_MHz": {"HSE06": -3.08, "DD-PBE0": -2.97, "r²SCAN": -3.01, "PBEsol": -2.75, "PBEsol on the mesh": -2.72}, "η_in_HSE06": 0.0}, {"nucleus": "²⁹Si", "count": 3, "place_Å": "0.57 2.23 2.24", "from_the_nearest_atom_with_the_most_spin_Å": 2.41, "neighbours": "3 Si at 2.34 Å and 1 Au at 2.41 Å", "spin_on_each_atom": {"HSE06": 0.264, "DD-PBE0": 0.242, "r²SCAN": 0.251, "PBEsol": 0.211, "PBEsol on the mesh": 0.215}, "spin_in_its_sphere_in_HSE06": {"s": 0.013, "p": 0.096, "d": 0.004}, "isotropic_a_MHz": {"HSE06": -50.4, "DD-PBE0": -42.9, "r²SCAN": -51.2, "PBEsol": -37.2, "PBEsol on the mesh": -41.4}, "axial_b_MHz": {"HSE06": -15.5, "DD-PBE0": -14.0, "r²SCAN": -14.5, "PBEsol": -11.9, "PBEsol on the mesh": -12.0}, "principal_values_in_HSE06_MHz": [-81.4, -35.0, -34.9], "axis_of_b_in_HSE06": "0.62 0.55 0.55"}, {"nucleus": "²⁹Si", "count": 6, "place_Å": "-4.89 -3.27 2.17", "from_the_nearest_atom_with_the_most_spin_Å": 5.92, "neighbours": "4 Si at 2.35 to 2.36 Å", "spin_on_each_atom": {"HSE06": 0.033, "DD-PBE0": 0.034, "r²SCAN": 0.035, "PBEsol": 0.034, "PBEsol on the mesh": 0.034}, "spin_in_its_sphere_in_HSE06": {"s": 0.003, "p": 0.013, "d": 0.001}, "isotropic_a_MHz": {"HSE06": -11.5, "DD-PBE0": -11.1, "r²SCAN": -13.4, "PBEsol": -11.4, "PBEsol on the mesh": -12.6}, "axial_b_MHz": {"HSE06": -2.2, "DD-PBE0": -2.19, "r²SCAN": -2.24, "PBEsol": -2.09, "PBEsol on the mesh": -2.0}, "principal_values_in_HSE06_MHz": [-15.9, -9.47, -9.14], "axis_of_b_in_HSE06": "0.61 0.61 -0.51"}, {"nucleus": "²⁹Si", "count": 6, "place_Å": "-3.52 -1.90 0.82", "from_the_nearest_atom_with_the_most_spin_Å": 3.84, "neighbours": "4 Si at 2.34 to 2.36 Å", "spin_on_each_atom": {"HSE06": 0.043, "DD-PBE0": 0.044, "r²SCAN": 0.042, "PBEsol": 0.045, "PBEsol on the mesh": 0.046}, "spin_in_its_sphere_in_HSE06": {"s": 0.002, "p": 0.011, "d": 0.004}, "isotropic_a_MHz": {"HSE06": -8.07, "DD-PBE0": -7.8, "r²SCAN": -10.2, "PBEsol": -8.11, "PBEsol on the mesh": -10.7}, "axial_b_MHz": {"HSE06": -2.12, "DD-PBE0": -2.11, "r²SCAN": -2.07, "PBEsol": -2.02, "PBEsol on the mesh": -1.92}, "principal_values_in_HSE06_MHz": [-12.3, -6.12, -5.78], "axis_of_b_in_HSE06": "0.63 0.60 0.49"}, {"nucleus": "²⁹Si", "count": 3, "place_Å": "0.54 4.91 4.91", "from_the_nearest_atom_with_the_most_spin_Å": 5.9, "neighbours": "4 Si at 2.36 Å", "spin_on_each_atom": {"HSE06": 0.019, "DD-PBE0": 0.02, "r²SCAN": 0.02, "PBEsol": 0.021, "PBEsol on the mesh": 0.02}, "spin_in_its_sphere_in_HSE06": {"s": 0.001, "p": 0.008}, "isotropic_a_MHz": {"HSE06": -6.17, "DD-PBE0": -5.81, "r²SCAN": -7.1, "PBEsol": -5.43, "PBEsol on the mesh": -6.55}, "axial_b_MHz": {"HSE06": -1.33, "DD-PBE0": -1.39, "r²SCAN": -1.42, "PBEsol": -1.42, "PBEsol on the mesh": -1.35}, "principal_values_in_HSE06_MHz": [-8.84, -4.9, -4.77], "axis_of_b_in_HSE06": "0.61 0.56 0.56"}, {"nucleus": "²⁹Si", "count": 6, "place_Å": "-6.25 -4.63 0.81", "from_the_nearest_atom_with_the_most_spin_Å": 7.7, "neighbours": "4 Si at 2.35 to 2.36 Å", "spin_on_each_atom": {"HSE06": 0.015, "DD-PBE0": 0.016, "r²SCAN": 0.017, "PBEsol": 0.018, "PBEsol on the mesh": 0.017}, "spin_in_its_sphere_in_HSE06": {"s": 0.001, "p": 0.006}, "isotropic_a_MHz": {"PBEsol": -3.77, "PBEsol on the mesh": -6.28}, "axial_b_MHz": {"HSE06": -1.05, "DD-PBE0": -1.12, "r²SCAN": -1.14, "PBEsol": -1.21, "PBEsol on the mesh": -0.9}, "principal_values_in_HSE06_MHz": [-5.94, -2.86, -2.75], "axis_of_b_in_HSE06": "0.66 0.65 0.38"}, {"nucleus": "²⁹Si", "count": 3, "place_Å": "-0.83 3.56 3.56", "from_the_nearest_atom_with_the_most_spin_Å": 3.82, "neighbours": "4 Si at 2.34 to 2.36 Å", "spin_on_each_atom": {"HSE06": 0.006, "DD-PBE0": 0.008, "r²SCAN": 0.005, "PBEsol": 0.01, "PBEsol on the mesh": 0.01}, "spin_in_its_sphere_in_HSE06": {"s": -0.001, "p": -0.002, "d": 0.002}, "isotropic_a_MHz": {"HSE06": 3.39, "DD-PBE0": 2.68, "r²SCAN": 2.53, "PBEsol": 1.75, "PBEsol on the mesh": 1.71}, "axial_b_MHz": {"HSE06": 0.37, "DD-PBE0": 0.39, "r²SCAN": 0.42, "PBEsol": 0.41, "PBEsol on the mesh": 0.4}, "principal_values_in_HSE06_MHz": [4.13, 3.35, 2.68]}], "agreement_between_methods": {"about": "Each is against HSE06. The overlap is 1 − Σ|s − s′|/Σ(|s| + |s′|) over all atoms, and is 1 where their spins are the same. The counts and the mean are over the shells above that have a principal value of 5 MHz or more in HSE06, and the mean is of the changes' sizes, in the principal value whose axis lies nearest to that of HSE06's largest.", "DD-PBE0": {"overlap_of_the_atoms'_spins": 0.96, "shells_with_the_same_sign_of_a": "6 of 6", "same_strongest_shell": true, "mean_change_in_the_largest_principal_value_percent": 7}, "r²SCAN": {"overlap_of_the_atoms'_spins": 0.96, "shells_with_the_same_sign_of_a": "6 of 6", "same_strongest_shell": true, "mean_change_in_the_largest_principal_value_percent": 11}, "PBEsol": {"overlap_of_the_atoms'_spins": 0.89, "shells_with_the_same_sign_of_a": "6 of 6", "same_strongest_shell": true, "mean_change_in_the_largest_principal_value_percent": 15}}, "host_crystal": {"space_group": "Fd-3m", "primitive_cell_Å": ["0.0000 2.7221 -2.7221", "-2.7221 -2.7221 0.0000", "0.0000 2.7221 2.7221"], "supercell_matrix": [[-3, -6, -3], [-3, 0, 3], [-3, 0, -3]], "nearest_image_Å": 16.3}, "run_times": ["a rough start in PBEsol or PBEsol+U, an HSE06 relaxation, and the couplings in HSE06 and then in the three other methods, and in PBEsol on a mesh, in VASP (216 atoms): 6,392 s on 32 vCPUs (Intel Xeon).", "a rough start in PBEsol or PBEsol+U and an HSE06 relaxation of the other state, in VASP (216 atoms): 3,017 s on 32 vCPUs (Intel Xeon)."]}